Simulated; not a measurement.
{"formula": "Y2MnRuSi2", "space_group": "P-4m2", "property": "relaxed structure and formation energy", "method": {"name": "r²SCAN", "program": "dft", "known_error": "On magnetic metals in our tests, it missed measured formation enthalpies by 0.08 eV per atom and volumes by 2% on average. Its competing phases and elements may have used any of our builds. Put on one zero, their energies agreed within 0.13 meV per atom in nine of ten, but about one magnetic run in fifty ended in another state."}, "notes": ["The hull is built from a list of measured and predicted phases of these elements, in the same method. Most of those were relaxed by a learned potential and then loosely by DFT, which in a few left the potential's cell as it was.", "In our tests the cohesive energies of 22 transition metals missed by 0.4 eV per atom on average, and a compound carries its elements' errors in proportion.", "The states at the Fermi level are averaged over about 0.1 eV.", "Our list of phases has no other structure of this formula, so none was compared.", "r²SCAN can give a metal moments that are too large, or that the real one lacks, and can choose the wrong order."], "structure": {"cell": {"a": 3.99, "c": 7.138}, "sites": [["Y", "2g", 0, 0.5, 0.3344], ["Mn", "1a", 0, 0, 0], ["Ru", "1b", 0.5, 0.5, 0], ["Si", "2g", 0, 0.5, 0.7944]], "relaxed_in": "r²SCAN", "before_relaxation": {"source": "a calculated one from the Open Quantum Materials Database", "space_group": "P-4m2", "cell": {"a": 4.154, "c": 6.498}, "sites": [["Y", "2g", 0, 0.5, 0.3201], ["Mn", "1a", 0, 0, 0], ["Ru", "1b", 0.5, 0.5, 0], ["Si", "2g", 0, 0.5, 0.812]]}}, "values": {"formation_energy_eV_per_atom": -0.773, "energy_above_hull_meV_per_atom": 7, "cohesive_energy_eV_per_atom": 5.29, "band_gap_eV": 0.0, "states_at_fermi_level_per_eV_per_atom": 0.38, "unenhanced_sommerfeld_coefficient_mJ_per_K2_per_mol_of_atoms": 0.89, "density_g_per_cm3": 5.7, "volume_Å3_per_atom": 18.94, "magnetic_order": "ferromagnetic", "kind_of_order_is_decided_in_this_method": true, "net_moment_μB_per_formula_unit": 3.23, "dimensions_of_bonding": 3, "is_polar": false, "nearest_neighbours_Å": {"Mn–Si": 2.48, "Ru–Si": 2.48, "Y–Si": 2.97}, "neighbours": {"Y": "5 Si (4 at 2.97 and 1 at 3.28 Å), 2 Mn at 3.11 Å, 2 Ru at 3.11 Å and 4 Y at 3.68 Å [1 more Si at 3.85 Å]", "Mn": "4 Si at 2.48 Å, 4 Ru at 2.82 Å and 4 Y at 3.11 Å", "Ru": "4 Si at 2.48 Å, 4 Mn at 2.82 Å and 4 Y at 3.11 Å", "Si": "2 Mn at 2.48 Å, 2 Ru at 2.48 Å and 5 Y (4 at 2.97 and 1 at 3.28 Å) [1 more Y at 3.85 Å]"}, "shortest_distances_of_other_pairs_Å": {"Mn–Mn": 3.99, "Ru–Ru": 3.99, "Si–Si": 3.99}, "lowest_mixture_of_other_formulas": [{"formula": "YMnSi", "space_group": "P4/nmm", "share_of_atoms": 0.5, "formation_energy_eV_per_atom": -0.673, "structure_is_from": "the Materials Project"}, {"formula": "YRuSi", "space_group": "P4/nmm", "share_of_atoms": 0.5, "formation_energy_eV_per_atom": -0.886, "structure_is_by_analogy": true}], "energy_above_that_mixture_meV_per_atom": 7}, "notes_on_the_results": {"notes": ["DFT reaches this structure both by itself and after a learned potential has taken the relaxation's first steps. No distortion of lower symmetry was looked for, except any that an order of spins or orbitals brings, so the crystal may be unstable against one.", "The formation energy is relative to hcp Y (ferromagnetic in r²SCAN, unlike the real metal; the moments lower that metal by about 40 meV per Y atom), antiferromagnetic δ-Mn (lower in r²SCAN than its usual form), hcp Ru and diamond Si."]}, "run_times": {"relaxation_and_ground_state": ["The learned potential PET-OMat, first guess at the structure, which DFT may not use (6 atoms): 11 s on 4 vCPUs (AMD EPYC).", "r²SCAN single point, 15 runs (spin-polarised): from 9 s (6 atoms, 96 k-points) to 1.7 min (12 atoms, 192 k-points, light settings) on 4 vCPUs (AMD EPYC), summing to 6.9 min.", "r²SCAN single point, 6 runs (spin-polarised): from 12 s (12 atoms, 192 k-points, light settings) to 57 s (12 atoms, 250 k-points, light settings) on 16 vCPUs (AMD EPYC), summing to 3.4 min.", "r²SCAN relaxation, 2 runs (spin-polarised): 13 s (6 atoms, 384 k-points, 6 steps) and 27 s (12 atoms, 200 k-points, 5 steps) on 16 vCPUs (AMD EPYC).", "r²SCAN relaxation, 2 runs (6 atoms, spin-polarised): 14 s (128 k-points, 3 steps) and 21 s (150 k-points, 5 steps) on 4 vCPUs (AMD EPYC).", "r²SCAN single point with band energies (6 atoms, 810 k-points, bands at 175 k-points, spin-polarised): 15 s on 16 vCPUs (AMD EPYC).", "Together these used 99 vCPU-minutes."]}}